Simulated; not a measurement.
{"formula": "Cs2TeI6", "space_group": "Fm-3m", "property": "point defect", "of": {"defect": "interstitial I"}, "method": {"name": "r²SCAN+rVV10 supercell at one k-point, searched from several starting structures in PBEsol, corrected for its size, and set against HSE06's band edges", "program": "VASP 6.6.1, with our DFT code for the band edges and the permittivity, and pydefect 0.10.1 for the correction"}, "notes": ["Charges from +1 to −1 were calculated, in a supercell of 54 atoms whose images lie 14.3 Å apart. There, at one mean-value k-point, away from Γ, VASP relaxed ten defect structures with PBEsol, and then, with r²SCAN+rVV10, the best at each charge that the defect held. A relaxation stops, often at its first step in the second functional, once it is predicted to gain under 4 meV more in the first or 8 meV in the second, and that gain is counted. One that runs out of steps may have up to 50 meV left. The size correction (after Kumagai and Oba) uses a static permittivity of 9.0.", "The remaining notes are on the crystal's structure and ground state.", "The gap of a halide in r²SCAN+rVV10 is typically 25 to 35% too narrow, by our tests.", "With spin–orbit coupling a gap in r²SCAN+rVV10 is usually too narrow, so it needn't be nearer the real one than the gap without."], "caution": "Some of these results are doubtful; see the notes after them.", "values": {"host_band_gap_eV": 1.77, "stable_charges": [1, 0, -1], "transition_levels": [{"charges": "+1/0", "above_valence_band_eV": 1.18, "below_conduction_band_eV": 0.6, "kind": "electron localised at the defect"}, {"charges": "0/-1", "above_valence_band_eV": null, "below_conduction_band_eV": null}], "formation_energy_with_fermi_level_at_valence_band_top_eV": {"+1": 0.59, "0": 1.76, "-1": 3.45}, "formation_energy_with_fermi_level_in_mid_gap_eV": 1.47, "growth_for_these_energies": {"chemical_potentials_from_elements_at_0_K_eV": {"I": -0.34}, "in_equilibrium_with": ["elemental Te", "solid CsI from the Materials Project"]}, "unpaired_electrons": {"+1": 0, "0": 1, "-1": 0}}, "structure": {"cell": {"a": 11.683}, "sites": [["Cs", "8c", 0.25, 0.25, 0.25], ["Te", "4a", 0, 0, 0], ["I", "24e", 0.252, 0, 0]], "relaxed_in": "r²SCAN+rVV10", "starting_structure": "a calculated one from the Materials Project"}, "ground_state": {"method": "r²SCAN+rVV10", "program": "our DFT code", "energy_above_hull_meV_per_atom": 0, "magnetic_order": "none"}, "notes_on_the_results": {"notes": ["Aligned by the mean electrostatic potential, HSE06's valence-band top lies 0.19 eV below r²SCAN+rVV10's, and its conduction-band bottom 0.13 eV above r²SCAN+rVV10's, whose gap is 1.46 eV with the supercell's settings. These values leave out spin–orbit coupling, which narrows the ground state's gap by 0.23 eV. Unless it is said below, a deep level stays put while those edges move, so its depth changes by that edge's shift.", "At the level (+1/0) the electron is localised in an antibonding orbital around one I (one with 2 I neighbours). Its energy is taken from the orbital that it fills, in the distorted cell with that orbital empty, since r²SCAN would spread it out, and moves with the conduction-band bottom from r²SCAN to HSE06. The level (0/−1) isn't settled, since if the localised electron comes out too deep, it comes out too near the conduction band. The crossing (+1/−1) doesn't depend on that, and lies 1.43 eV above the valence-band top.", "At a charge of −1, it has 1 Te at 2.98 Å, 3 I at 3.48 to 3.60 Å and 2 Cs at 3.59 Å, and one I atom has moved 1.5 Å away from it. At a charge of +1, it has 2 I at 2.85 to 2.91 Å, and one I atom has moved 1.1 Å away from it. At a charge of 0 the defect has the localised electron. 39% of its orbital is on one I, with 43% in all on two more I nearby. The first I's 2 bonds to I, of 2.85 to 2.91 Å, lengthen by between 0.24 and 0.32 Å. The I moves 0.26 Å relative to those neighbours.", "By these energies the crystal can't form from I₂ at 1000 K and 1 bar (−1.06 eV for I), so the growth that needs the least of that gas is taken, whether or not it is the best. From its element at 0 K, whatever else that would form, it costs 0.34 eV less.", "These further numbers aren't settled. The distortion that traps the electron costs 0.60 eV, so that its light would peak at 0.57 eV.", "These numbers aren't settled, and are only for information. Counted from the valence-band top, the runs put the level (0/−1) at 1.69 eV.", "The charge 0 is stable by only 0.25 eV, which is within this method's error, so it may not be stable at all. Only its likeliest places were calculated, so a lower one may have been missed. Only the nearest neighbours are listed, so longer bonds may be left out."], "on_the_method": {"known_error": "This sort of defect wasn't checked systematically, but donors' levels deeper than 0.1 eV were 0.4 eV from measured ones on average, and anion vacancies' 0.6 eV; formation energies were 0.5 eV off for Schottky and Frenkel pairs, nearly all in halides, and a like calculation of neutral oxygen vacancies was 0.8 eV off."}}, "run_times": {"this_property": ["Our DFT code, r²SCAN single point, 2 runs (9 atoms): 7 s (3×3×3 k-mesh) and 9 s (5×5×5 k-mesh) on 4 vCPUs (Intel Xeon).", "Our DFT code, r²SCAN single point with band energies, 3 runs (9 atoms, 3×3×3 k-mesh): from 9 s (bands at 15 k-points) to 11 s (bands at 22 k-points) on 4 vCPUs (Intel Xeon), summing to 30 s.", "Our DFT code, HSE06 single point (9 atoms, 4×4×4 k-mesh): 51 s on 16 vCPUs (Intel Xeon).", "Our DFT code, r²SCAN single point with band energies (9 atoms, 4×4×4 k-mesh, bands at 4 k-points): 11 s on 4 vCPUs (Intel Xeon).", "Our DFT code, r²SCAN DFPT Γ-point phonons, permittivity and Born charges with their ground state (9 atoms, 4×4×4 k-mesh, further k-points of its own for the field's response): 54 s on 16 vCPUs (Intel Xeon).", "pydefect, finite-size charge corrections, 18 runs: 2 to 3 s each on 4 vCPUs (AMD EPYC), summing to 41 s.", "Its runs, timed or not, include those on the perfect crystal, and any on an element, but not those behind its hull of competing phases."]}}